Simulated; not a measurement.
{"formula": "Li2O", "space_group": "Fm-3m", "property": "Seebeck coefficient against doping and temperature", "of": {"carriers": "holes"}, "method": {"name": "Boltzmann equation at a constant relaxation time, on r²SCAN's bands with spin–orbit coupling", "program": "The DFT code and BoltzTraP2 26.3.1", "known_error": "In our only tests with gaps over 1 eV in r²SCAN, on three oxides and TiCoSb, whose gaps reach 2.2 eV, it fell short of all 14 measured coefficients, typically by a third."}, "notes": ["BoltzTraP2 interpolated the bands from 166 k-points that symmetry leaves distinct, and misses further points near the edges by about 1 meV.", "Each mass is that of one parabolic band with as many holes and the same conductivity or Seebeck coefficient.", "While one sign of carrier conducts, the coefficient depends on how the relaxation time changes with energy, and not on its length. The second set of values has scattering in proportion to the density of states, which in doped crystals missed measurements by more, nearly always falling short, and sometimes had the wrong sign.", "Doping only moves the Fermi level in the static crystal's bands, which is crude at 10²¹ per cm³. Phonon drag and polarons are left out, and whether the crystal can be so doped or so heated isn't calculated.", "The remaining notes are on the crystal's structure and ground state.", "The gap in r²SCAN is typically 20 to 30% too narrow, by our tests."], "caution": "Some of these results are doubtful; see the notes after them.", "values": {"net_doping_per_cm3": [1e+18, 1e+19, 1e+20, 1e+21], "seebeck_coefficient_microvolt_per_K": {"300 K": [739, 541, 344, 162], "600 K": [829, 630, 433, 240], "900 K": [882, 684, 485, 290]}, "seebeck_coefficient_with_scattering_by_density_of_states_microvolt_per_K": {"300 K": [673, 475, 283, 121], "600 K": [776, 578, 381, 193], "900 K": [829, 630, 433, 239]}, "conductivity_over_relaxation_time_1e18_per_ohm_m_s": {"300 K": [0.012, 0.12, 1.2, 12], "600 K": [0.012, 0.12, 1.2, 12], "900 K": [0.011, 0.11, 1.1, 11]}, "fermi_level_below_the_valence_band_top_eV": {"300 K": [-0.15, -0.09, -0.03, 0.05], "600 K": [-0.36, -0.24, -0.12, 0.01], "900 K": [-0.6, -0.42, -0.24, -0.05]}, "conductivity_mass_in_electron_masses": {"300 K": [2.4, 2.4, 2.4, 2.4], "600 K": [2.4, 2.4, 2.4, 2.4], "900 K": [2.5, 2.5, 2.5, 2.5]}, "seebeck_mass_in_electron_masses": {"300 K": [6.7, 6.7, 6.7, 6.8], "600 K": [6.7, 6.7, 6.7, 6.7], "900 K": [6.7, 6.7, 6.7, 6.8]}, "highest_power_factor_over_relaxation_time_1e10_W_per_m_K2_s": {"300 K": 31, "600 K": 66, "900 K": 93}, "doping_at_that_power_factor_per_cm3": {"300 K": 1e+21, "600 K": 1e+21, "900 K": 1e+21}, "seebeck_coefficient_at_that_power_factor_microvolt_per_K": {"300 K": 162, "600 K": 240, "900 K": 290}, "gap_of_these_bands_eV": 5.76}, "structure": {"cell": {"a": 4.573}, "sites": [["Li", "8c", 0.25, 0.25, 0.25], ["O", "4a", 0, 0, 0]], "relaxed_in": "r²SCAN", "starting_structure": "a calculated one from the Open Quantum Materials Database"}, "ground_state": {"method": "r²SCAN", "program": "dft", "energy_above_hull_meV_per_atom": 0, "magnetic_order": "none"}, "notes_on_the_results": {"notes": ["The bands have a gap of 5.76 eV, against a gap of 5.77 eV without spin–orbit coupling.", "Within 0.3 eV of their top, the valence bands have maxima at Γ (one valley, shared by 2 bands) and at Γ (one valley, 0.03 eV lower).", "The highest power factor is sought among the dopings of 10¹⁷ to 10²¹ per cm³ that give the coefficient the carriers' own sign, and leave the Fermi level within 0.5 eV of the gap. At 300, 600 and 900 K it is still rising at one of those limits.", "The remaining notes are on the crystal's structure and ground state.", "The crystal's relaxation began in space group Pnnm with 6 atoms in the primitive cell, and ended within 0.03 Å of the higher symmetry of space group Fm-3m."]}, "run_times": {"this_property": ["r²SCAN+SOC single point with band energies, 3 runs (3 atoms, 7×7×7 k-mesh): from 6 s (bands at 29 k-points) to 8 s (bands at 101 k-points) on 4 vCPUs (Intel Xeon), summing to 21 s.", "BoltzTraP2, band interpolation and Boltzmann transport (3 atoms, 4 bands, 166 irreducible k-points): 9 s on 4 vCPUs (AMD EPYC).", "BoltzTraP2, band interpolation and search for valleys (3 atoms, 4 bands, 166 irreducible k-points): 6 s on 4 vCPUs (AMD EPYC).", "Together these used 2.4 vCPU-minutes."]}}